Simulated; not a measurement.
{"material": "amorphous Si₇₃Mg₂₇ oxide", "family": "silicate glasses and oxynitrides", "design": {"base": "Si", "second": "Mg", "second_percent": 27, "third": null, "third_percent": 0, "fourth": null, "fourth_percent": 0, "nitrogen": 0}, "nominal_atomic_percent": {"Mg": 9.89, "O": 63.37, "Si": 26.74}, "method": "One cell of this glass, which learned potentials quenched from the melt and DFT then relaxed. One cell's values scatter about the glass's. Springs kept the hot anions from pairing. So fast a quench leaves more disorder than a real glass has, and the composition may really crystallise or unmix. VASP then calculated the cells in r²SCAN+rVV10 at one k-point, without spin. A cell counts as relaxed if no force is over 0.15 eV/Å. A learned potential proposes how the ions follow a strain or a field, and directions in which it slides are pinned. That can leave one cell's modulus a fifth too high. The moduli are Voigt's averages, an upper bound. Neighbours are counted within 1.32 times the cation's usual distance to its three nearest anions, and their means are over the cations. The mean bond length averages each kind of bond's median. The formation energy is from the elements' crystals and molecules, whose runs had their own cutoff and k-meshes, with no correction. The electrons' responses are plain r²SCAN's. The spectrum is of independent electrons on a finer mesh, with the empty bands raised by HSE06's shift. Tauc's line is fitted where α is 30,000 to 200,000 per cm, and no gap is given where it ends well below the cells' lowest transitions. The index is at 633 nm, from ε∞ in a finite field, with that spectrum's dispersion.", "check_against_measurements": {"summary": "Against measurements on dense films and bulk glasses of oxides and oxynitrides, this method's mean error, and its root-mean-square error in a change, were: density 1% low and 5% (45 cases); Young's modulus 18% low and 21% (29 cases); index 1% high and 3% (34 cases); dielectric constant κ 3% low and 37% (76 cases); Tauc gap 13% low and 23% (31 cases, and 1 with no value). Over amorphous materials of all sorts, they were 1% high and 2% for 50 bond lengths, and 1% high and 13% for 53 coordination numbers. No formation energy or thermal conductivity was compared.", "properties": {"density": {"bar": "met", "least_change_taken_as_resolved": "12%"}, "Young's modulus": {"bar": "missed, with an error in a change of 21% (23% among films), against a bar of 11% and 64% for predicting no change", "least_change_taken_as_resolved": "26%"}, "refractive index": {"bar": "missed, with an error in a change of 4.1% among films, against a bar of 3.5% and 19% for predicting no change", "least_change_taken_as_resolved": "7%"}, "dielectric constant κ": {"bar": "missed, with an error in a change of 37% (45% among films), against a bar of 15% and 90% for predicting no change", "least_change_taken_as_resolved": "57%"}, "Tauc gap": {"bar": "missed, with an error in a change of 23%, against a bar of 9% and 39% for predicting no change", "least_change_taken_as_resolved": "26%"}, "mean bond length": {"bar": "missed, with an error in a change of 2.7% among films, against a bar of 2% and 22% for predicting no change", "least_change_taken_as_resolved": "4%"}, "mean coordination number": {"bar": "missed, with an error in a change of 13% (15% among films), against a bar of 10% and 69% for predicting no change", "least_change_taken_as_resolved": "17%"}}}, "atoms_in_the_cell": {"Mg": 10, "O": 64, "Si": 27}, "density_g_per_cm3": 2.302, "youngs_modulus_gpa": 62.071, "mean_coordination": 4.027, "mean_bond_length_angstrom": 1.715, "formation_energy_ev_per_atom": -2.977, "bulk_modulus_gpa": 41.536, "shear_modulus_gpa": 24.81, "failures": [], "structure_from_the_learned_potential": {"cubic_cell_side_angstrom": 11.406, "positions_angstrom": {"Mg": [[10.423, 4.1, 0.159], [1.523, 2.152, 9.648], [10.867, 6.115, 2.763], [1.595, 5.108, 10.921], [1.631, 1.555, 4.779], [4.305, 6.189, 0.549], [3.804, 9.226, 2.187], [9.888, 2.902, 3.31], [4.124, 6.51, 3.465], [4.614, 11.362, 4.45]], "O": [[2.78, 1.224, 1.075], [0.279, 4.893, 6.342], [0.55, 7.809, 10.004], [2.754, 3.686, 10.186], [3.702, 7.713, 6.159], [9.195, 0.878, 11.243], [11.27, 5.283, 10.135], [2.281, 7.058, 8.261], [7.24, 9.074, 1.765], [6.367, 0.934, 5.313], [5.014, 4.244, 0.148], [2.31, 3.408, 5.46], [3.491, 5.154, 6.94], [0.549, 0.204, 5.707], [3.097, 5.678, 1.991], [6.48, 5.409, 6.937], [7.65, 10.771, 3.757], [7.028, 2.501, 0.319], [9.364, 7.182, 10.269], [4.909, 2.446, 2.033], [7.562, 6.722, 2.759], [2.106, 0.165, 10.301], [0.063, 2.84, 4.512], [8.305, 2.003, 3.785], [7.275, 5.868, 9.349], [11.248, 7.908, 3.169], [10.604, 6.703, 8.003], [6.811, 0.417, 10.149], [9.107, 5.036, 6.597], [4.732, 2.874, 6.142], [2.827, 6.619, 10.788], [5.118, 7.454, 1.855], [7.115, 0.181, 1.333], [2.459, 10.018, 1.124], [5.956, 1.302, 7.855], [7.401, 3.036, 6.505], [2.022, 10.524, 7.907], [10.342, 2.522, 1.52], [0.637, 5.022, 1.325], [2.315, 3.242, 2.504], [3.267, 1.214, 3.733], [5.186, 4.295, 8.982], [10.319, 9.559, 5.127], [5.223, 10.447, 2.822], [1.278, 8.525, 5.419], [1.101, 5.179, 3.823], [8.705, 4.946, 0.076], [1.231, 1.606, 7.857], [6.729, 4.371, 2.164], [0.291, 0.267, 0.774], [4.431, 11.022, 9.113], [4.9, 6.822, 8.387], [7.361, 4.895, 4.605], [9.398, 4.83, 2.98], [4.696, 1.99, 10.091], [4.295, 4.915, 4.438], [9.081, 0.368, 5.708], [11.321, 2.436, 10.648], [10.774, 10.858, 7.578], [6.977, 6.986, 0.161], [2.939, 9.065, 9.871], [10.455, 6.98, 5.404], [3.392, 10.258, 5.361], [3.26, 8.194, 3.705]], "Si": [[10.783, 6.727, 9.615], [5.983, 3.336, 1.21], [1.856, 4.771, 2.383], [10.408, 10.904, 5.974], [5.985, 5.616, 8.453], [10.456, 5.932, 6.619], [6.786, 10.471, 2.423], [7.601, 0.994, 0.051], [8.137, 6.185, 10.701], [0.866, 4.108, 5.08], [2.882, 8.768, 5.173], [2.149, 7.669, 9.758], [5.496, 0.814, 9.309], [6.746, 7.565, 1.651], [11.237, 8.263, 4.705], [7.632, 4.606, 6.147], [1.887, 11.361, 0.567], [7.82, 5.151, 3.087], [3.37, 2.016, 2.341], [0.866, 0.148, 7.399], [7.924, 0.724, 4.596], [2.894, 10.547, 9.269], [4.361, 3.563, 10.15], [3.59, 6.706, 7.395], [3.8, 4.147, 5.704], [10.652, 1.462, 0.359], [6.099, 2.09, 6.475]]}}, "structure_relaxed_by_dft": {"cubic_cell_side_angstrom": 11.346, "positions_angstrom": {"Mg": [[10.362, 4.086, 0.156], [1.536, 2.118, 9.559], [10.811, 6.108, 2.709], [1.568, 5.04, 10.836], [1.637, 1.523, 4.8], [4.284, 6.162, 0.551], [3.789, 9.164, 2.19], [9.852, 2.876, 3.285], [4.125, 6.478, 3.465], [4.597, 11.318, 4.449]], "O": [[2.787, 1.184, 1.062], [0.278, 4.869, 6.329], [0.527, 7.825, 10.002], [2.733, 3.649, 10.098], [3.663, 7.724, 6.197], [9.155, 0.873, 11.143], [11.186, 5.29, 10.07], [2.222, 7.002, 8.257], [7.21, 9.063, 1.707], [6.322, 0.937, 5.286], [4.979, 4.225, 0.124], [2.302, 3.387, 5.435], [3.449, 5.139, 6.914], [0.521, 0.152, 5.658], [3.099, 5.657, 2.003], [6.418, 5.419, 6.877], [7.621, 10.691, 3.765], [7.005, 2.51, 0.268], [9.282, 7.194, 10.193], [4.899, 2.428, 2.009], [7.567, 6.715, 2.711], [2.109, 0.139, 10.23], [0.06, 2.806, 4.5], [8.26, 1.996, 3.764], [7.248, 5.782, 9.295], [11.183, 7.907, 3.104], [10.568, 6.745, 7.945], [6.754, 0.345, 10.138], [9.05, 5.046, 6.602], [4.69, 2.846, 6.159], [2.786, 6.556, 10.761], [5.097, 7.432, 1.863], [7.111, 0.249, 1.384], [2.433, 9.921, 1.12], [5.991, 1.294, 7.836], [7.368, 3.047, 6.467], [1.994, 10.373, 7.861], [10.29, 2.505, 1.493], [0.632, 4.995, 1.307], [2.303, 3.218, 2.459], [3.259, 1.216, 3.727], [5.164, 4.228, 8.892], [10.203, 9.494, 5.098], [5.195, 10.404, 2.811], [1.241, 8.498, 5.392], [1.094, 5.152, 3.807], [8.67, 4.969, 0.121], [1.292, 1.541, 7.767], [6.692, 4.369, 2.14], [0.29, 0.249, 0.749], [4.415, 10.939, 8.997], [4.852, 6.778, 8.401], [7.342, 4.909, 4.568], [9.378, 4.796, 2.953], [4.663, 1.945, 10.042], [4.306, 4.881, 4.428], [9.003, 0.378, 5.723], [11.288, 2.431, 10.565], [10.704, 10.776, 7.561], [6.897, 6.963, 0.128], [2.971, 8.989, 9.846], [10.4, 6.922, 5.327], [3.335, 10.254, 5.358], [3.258, 8.158, 3.726]], "Si": [[10.714, 6.746, 9.562], [5.962, 3.328, 1.182], [1.85, 4.749, 2.37], [10.315, 10.826, 5.96], [5.946, 5.576, 8.406], [10.405, 5.927, 6.586], [6.76, 10.435, 2.418], [7.569, 0.989, 0.05], [8.083, 6.17, 10.637], [0.856, 4.082, 5.063], [2.848, 8.748, 5.179], [2.121, 7.628, 9.752], [5.477, 0.777, 9.26], [6.718, 7.551, 1.623], [11.156, 8.23, 4.65], [7.589, 4.617, 6.11], [1.882, 11.272, 0.553], [7.804, 5.14, 3.048], [3.362, 1.996, 2.323], [0.868, 0.082, 7.343], [7.875, 0.722, 4.584], [2.892, 10.451, 9.203], [4.339, 3.521, 10.073], [3.545, 6.681, 7.399], [3.783, 4.124, 5.693], [10.607, 1.452, 0.328], [6.078, 2.089, 6.459]]}}, "run_times": ["melt and quench on the learned potential PET-MAD-S 1.6 (with VASP's single points, to correct its pressure), 6 runs (101 atoms): 3,367 to 7,083 s each on 4 vCPUs (AMD EPYC, Intel Xeon).", "r²SCAN+rVV10 relaxation in VASP, 6 runs (101 atoms): 248 to 867 s each on 16 vCPUs (AMD EPYC, Intel Xeon).", "r²SCAN response to a field in VASP, 4 runs (101 atoms): 742 to 1,487 s each on 16 vCPUs (AMD EPYC, Intel Xeon).", "r²SCAN+rVV10 force constants in VASP, 4 runs (101 atoms): 431 to 743 s each on 16 vCPUs (AMD EPYC, Intel Xeon).", "r²SCAN+rVV10 elastic constants in VASP, 6 runs (101 atoms): 826 to 1,144 s each on 16 vCPUs (AMD EPYC, Intel Xeon).", "HSE06 levels in VASP, 4 runs (101 atoms): 132 to 254 s each on 16 vCPUs (AMD EPYC).", "r²SCAN optical spectrum in VASP, 4 runs (101 atoms): 482 to 607 s each on 16 vCPUs (AMD EPYC)."]}